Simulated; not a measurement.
{"formula": "BaCrF5", "space_group": "P2_12_12_1", "property": "surface energy and band edges", "of": {"face": "(0 1 0)", "termination": "half a plane of F, with BaCrF at 1.41 Å, F at 1.53 Å, half a plane of F at 1.68 Å and F at 1.85 Å beneath it as cut"}, "method": {"name": "r²SCAN+U (U = 1 eV on Cr) on a slab, with HSE06 for the band edges that are marked so", "program": "dft", "known_error": "Magnets with a gap are untested, and on ten faces of other crystals ionisation energies were on average 0.8 eV too low in r²SCAN and 0.4 eV off in HSE06, and up to 1.7 and 1.1 too low. No slab in those tests had a U."}, "notes": ["The slab was started in the crystal's magnetic order, and no other was tried at the face.", "The band edges are the crystal's own, and leave out the face's states in the gap.", "The moments are sizes, for each element's outermost atoms, however deep those lie. Each is within a sphere whose radius is about 0.4 of its atom's shortest bond, so a change in that bond at the face changes the value by that alone.", "The cut isn't flat, but goes round some atoms.", "The cut breaks 20.5 Ba–F (2.67 to 3.12 Å) and 2.9 Cr–F (1.95 Å) bonds per nm², for the two new faces together.", "With a U, the d or f electrons at a face may have several states, and no other was sought.", "The slab is bare and stoichiometric. A learned potential (PET-OMat) chose its cut and starting positions, from which r²SCAN+U relaxed it, with its middle held. A reconstruction may have been missed.", "The remaining notes are on the crystal's structure and ground state.", "In our tests on five chlorides and bromides, the gap in r²SCAN with a U was up to 1.5 eV too narrow. We have tested no fluoride, whose gap may be several eV too narrow.", "r²SCAN+U can choose the wrong magnetic order, or give one to a crystal that really has none."], "values": {"surface_energy_J_per_m2": 0.73, "ionisation_energy_eV": 7.09, "electron_affinity_eV": 3.03, "ionisation_energy_hse06_eV": 8.26, "electron_affinity_hse06_eV": 2.42, "gap_at_face_eV": 2.64, "filled_surface_states_above_valence_top_eV": 0.7, "empty_surface_states_below_conduction_bottom_eV": 0.73, "tensile_surface_stress_averaged_over_directions_N_per_m": 0.5, "outer_atoms_move_out_from_slab_middle_A": {"F": -0.27}, "moment_within_spheres_of_topmost_atoms_μB": {"Cr": 2.34}, "their_moment_within_spheres_in_the_crystal_μB": {"Cr": 2.38}}, "structure": {"cell": {"a": 4.911, "b": 5.71, "c": 13.941}, "sites": [["Ba", "4a", 0.2284, 0.1592, 0.1583], ["Cr", "4a", 0.1727, 0.1459, 0.4156], ["F", "4a", 0.0139, 0.8702, 0.0021], ["F", "4a", 0.0236, 0.8954, 0.4862], ["F", "4a", 0.1282, 0.6506, 0.1684], ["F", "4a", 0.174, 0.0743, 0.8297], ["F", "4a", 0.1937, 0.6019, 0.8393]], "relaxed_in": "r²SCAN+U (U = 1 eV on Cr)", "starting_structure": "a calculated one from the Materials Project", "slab": {"atoms": 84, "thickness_A": 17.1, "surface_cell": {"a": 4.91, "b": 13.94, "gamma": 90.0}}}, "ground_state": {"method": "r²SCAN+U", "program": "dft", "energy_above_hull_meV_per_atom": 0, "magnetic_order": "antiferromagnetic"}, "notes_on_the_results": {"notes": ["Another cut of this face gives 0.79 J/m²."]}, "run_times": {"this_property": ["The learned potential PET-OMat, first guess at the structure, which DFT may not use (28 atoms): 19 s on 4 vCPUs (AMD EPYC).", "The learned potential PET-OMat, screening and relaxations of candidate slabs, 4 runs: from 1.9 min (at most 96 atoms, 1 face) to 7.5 min (at most 200 atoms, 5 faces) on 16 vCPUs, summing to 19 min.", "r²SCAN+U relaxation in a fixed cell (28 atoms, 12 k-points, spin-polarised, cell with vacuum, 6 steps): 5 s on one H100 GPU.", "r²SCAN+U single point, 3 runs (28 atoms, spin-polarised): from 59 s (40 k-points) to 2.9 min (42 k-points) on 4 vCPUs, summing to 5.9 min.", "r²SCAN+U relaxation in a fixed cell, 7 runs (spin-polarised, cell with vacuum): from 2.0 min (56 atoms, 12 k-points, 4 steps) to 12 min (140 atoms, 6 k-points, 6 steps) on 16 vCPUs (Intel Xeon), summing to 34 min.", "r²SCAN+U single point, 12 runs (spin-polarised): from 14 s (28 atoms, 9 k-points, cell with vacuum) to 7.8 min (140 atoms, 6 k-points, cell with vacuum) on 16 vCPUs, summing to 27 min.", "r²SCAN+U single point with band energies, 4 runs (spin-polarised, cell with vacuum): from 6.7 min (84 atoms, 10 k-points, bands at 18 k-points) to 16 min (140 atoms, 6 k-points, bands at 14 k-points) on 16 vCPUs (Intel Xeon), summing to 38 min.", "r²SCAN+U single point with band energies (28 atoms, 18 k-points, bands at 1 k-point, spin-polarised): 86 s on 4 vCPUs (Intel Xeon).", "HSE06 single point with band energies (28 atoms, 18 k-points, bands at 4 k-points, spin-polarised): 1.8 min on 16 vCPUs (AMD EPYC).", "HSE06 single point, 4 runs (spin-polarised, cell with vacuum): from 67 s (28 atoms, 9 k-points) to 4.3 min (56 atoms, 3 k-points) on 16 vCPUs (Intel Xeon), summing to 13 min.", "Together these used 36 vCPU-hours and 5 s of an H100.", "These runs were for 4 cuts of its faces together."]}}